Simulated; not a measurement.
{"formula": "Ca2Au6GeSi", "space_group": "Pmmn", "property": "relaxed structure and formation energy", "method": {"name": "r²SCAN", "program": "our DFT code", "known_error": "On alloys and other crystals with few anions or none in our tests, it missed measured formation enthalpies by 0.05 eV per atom and volumes by 1.5% on average. Its competing phases and elements may have used any of our builds. Put on one zero, their energies agreed within 0.13 meV per atom in nine of ten, but about one magnetic run in fifty ended in another state."}, "notes": ["A learned potential took the relaxation's first steps, and DFT finished it. No distortion of lower symmetry was looked for, except any that an order of spins or orbitals brings, so the crystal may be unstable against one.", "The values with spin–orbit coupling rest on a further run, with no atom moved. All the others leave it out. In our tests on six compounds, our DFT code and VASP differed by 0.01 eV per atom on average in the coupling's effect on the formation energy.", "The hull is built from a list of measured and predicted phases of these elements, in the same method. Most of those were relaxed by a learned potential and then loosely by DFT, which in a few left the potential's cell as it was.", "In our tests the cohesive energies of 22 transition metals missed by 0.4 eV per atom on average, and a compound carries its elements' errors in proportion.", "The states at the Fermi level are averaged over about 0.1 eV.", "A label such as Au1 counts that element's sites, in the structure's order.", "The formation energy is relative to fcc Ca, fcc Au, diamond Ge and diamond Si.", "Our list of phases has no other structure of this formula, so none was compared."], "values": {"formation_energy_eV_per_atom": -0.468, "energy_above_hull_meV_per_atom": 77, "cohesive_energy_eV_per_atom": 3.79, "band_gap_eV": 0.0, "states_at_fermi_level_per_eV_per_atom": 0.29, "unenhanced_sommerfeld_coefficient_mJ_per_K2_per_mol_of_atoms": 0.67, "density_g_per_cm3": 10.5, "volume_Å3_per_atom": 21.56, "magnetic_order": "none", "formation_energy_with_spin_orbit_eV_per_atom": -0.486, "band_gap_with_spin_orbit_eV": 0.0, "states_at_fermi_level_with_spin_orbit_per_eV_per_atom": 0.3, "dimensions_of_bonding": 3, "is_polar": false, "nearest_neighbours_Å": {"Au–Si": 2.44, "Au–Ge": 2.51, "Ca–Au": 3.08}, "neighbours": {"Ca": "11 Au at 3.08 to 3.59 Å, 2 Ge at 3.53 Å and 2 Si at 3.56 Å", "Au1": "1 Si at 2.47 Å, 1 Ge at 2.51 Å, 4 Au at 2.81 Å and 3 Ca (2 at 3.08 and 1 at 3.53 Å)", "Au2": "1 Si at 2.58 Å, 6 Au (1 at 2.78, 4 at 2.81 and 1 at 2.88 Å), 1 Ge at 3.05 Å and 4 Ca (2 at 3.41 and 2 at 3.59 Å)", "Au3": "1 Si at 2.44 Å, 1 Ge at 2.52 Å, 2 Au at 2.80 and 2.85 Å and 4 Ca (2 at 3.22 and 2 at 3.40 Å)", "Ge": "6 Au (2 at 2.51, 2 at 2.52 and 2 at 3.05 Å) and 4 Ca at 3.53 Å", "Si": "6 Au (2 at 2.44, 2 at 2.47 and 2 at 2.58 Å)"}, "lowest_mixture_of_other_formulas": [{"formula": "Ca3Au9Si2", "space_group": "Pnnm", "share_of_atoms": 0.7, "formation_energy_eV_per_atom": -0.593, "structure_is_by_analogy": true}, {"formula": "Ca3Au9Ge2", "space_group": "Pnnm", "share_of_atoms": 0.233, "formation_energy_eV_per_atom": -0.557, "structure_is_from": "the Materials Project"}, {"formula": "Ge", "share_of_atoms": 0.067}], "energy_above_that_mixture_meV_per_atom": 77}, "structure": {"origin_choice": 2, "cell": {"a": 5.652, "b": 8.529, "c": 8.944}, "sites": [["Ca", "4e", 0.25, 0.5036, 0.2339], ["Au", "4e", 0.25, 0.007, 0.629], ["Au", "4f", 0.0044, 0.25, 0.4839], ["Au", "4f", 0.5025, 0.25, 0.02], ["Ge", "2a", 0.25, 0.25, 0.7873], ["Si", "2b", 0.25, 0.75, 0.7562]], "relaxed_in": "r²SCAN", "before_relaxation": {"source": "a calculated one from the Alexandria database", "space_group": "Pmmn", "origin_choice": 2, "cell": {"a": 5.789, "b": 8.902, "c": 8.65}, "sites": [["Ca", "4e", 0.25, 0.504, 0.235], ["Au", "4e", 0.25, 0.0011, 0.6287], ["Au", "4f", 0.0039, 0.25, 0.4932], ["Au", "4f", 0.5009, 0.25, 0.0194], ["Ge", "2a", 0.25, 0.25, 0.7764], ["Si", "2b", 0.25, 0.75, 0.7525]]}}, "notes_on_the_results": {"notes": ["No lower state came from starting with parallel spins.", "Its electrons could fill whole bands, but these overlap the next by at least 1.98 eV."]}, "run_times": {"relaxation_and_ground_state": ["The learned potential PET-MAD, first guess at the structure, which DFT may not use (20 atoms): 13 s on 4 vCPUs (AMD EPYC).", "Our DFT code, r²SCAN single point, 2 runs (20 atoms): 38 s (24 k-points, spin-polarised) and 39 s (72 k-points, light settings) on 4 vCPUs (Intel Xeon).", "Our DFT code, r²SCAN single point, 3 runs (20 atoms): from 18 s (72 k-points, spin-polarised, light settings) to 29 s (192 k-points) on 16 vCPUs (Intel Xeon), summing to 72 s.", "Our DFT code, r²SCAN relaxation, 2 runs (20 atoms, 6 steps): 27 s (90 k-points) and 72 s (192 k-points) on 16 vCPUs (Intel Xeon).", "Our DFT code, r²SCAN single point with band energies (20 atoms, 120 k-points, bands at 120 k-points): 58 s on 16 vCPUs (Intel Xeon).", "Our DFT code, r²SCAN single point with density of states (20 atoms, 54 k-points, 432-point k-mesh for the density of states): 32 s on 16 vCPUs (Intel Xeon).", "Our DFT code, r²SCAN+SOC single point with density of states (20 atoms, 54 k-points, 432-point k-mesh for the density of states): 2.5 min on 16 vCPUs (Intel Xeon).", "Together these used 1.9 vCPU-hours."]}}